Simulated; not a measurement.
{"formula": "Y4GaAlO", "space_group": "Cmcm", "property": "relaxed structure and formation energy", "method": {"name": "r²SCAN", "program": "dft", "known_error": "On alloys and other crystals with few anions or none in our tests, it missed measured formation enthalpies by 0.05 eV per atom and volumes by 1.5% on average. Its competing phases and elements may have used any of our builds. Put on one zero, their energies agreed within 0.13 meV per atom in nine of ten, but about one magnetic run in fifty ended in another state."}, "notes": ["A learned potential took the relaxation's first steps, and DFT finished it. No distortion of lower symmetry was looked for, except any that an order of spins or orbitals brings, so the crystal may be unstable against one.", "The hull is built from a list of measured and predicted phases of these elements, in the same method. Most of those were relaxed by a learned potential and then loosely by DFT, which in a few left the potential's cell as it was.", "In our tests the cohesive energies of 22 transition metals missed by 0.4 eV per atom on average, and a compound carries its elements' errors in proportion.", "The states at the Fermi level are averaged over about 0.1 eV.", "A label such as Y1 counts that element's sites, in the structure's order.", "Our list of phases has no other structure of this formula, so none was compared."], "structure": {"cell": {"a": 6.442, "b": 15.924, "c": 6.444}, "sites": [["Y", "4c", 0, 0.0727, 0.25], ["Y", "4c", 0, 0.4187, 0.25], ["Y", "8d", 0.25, 0.25, 0], ["Ga", "4c", 0, 0.8837, 0.25], ["Al", "4c", 0, 0.6126, 0.25], ["O", "4c", 0, 0.2552, 0.25]], "relaxed_in": "r²SCAN", "before_relaxation": {"source": "a calculated one from the Alexandria database", "space_group": "Cmcm", "cell": {"a": 6.475, "b": 15.874, "c": 6.481}, "sites": [["Y", "4c", 0, 0.0736, 0.25], ["Y", "4c", 0, 0.4209, 0.25], ["Y", "8d", 0.25, 0.25, 0], ["Ga", "4c", 0, 0.8841, 0.25], ["Al", "4c", 0, 0.6132, 0.25], ["O", "4c", 0, 0.2513, 0.25]]}}, "values": {"formation_energy_eV_per_atom": -1.221, "energy_above_hull_meV_per_atom": 79, "cohesive_energy_eV_per_atom": 4.9, "band_gap_eV": 0.0, "states_at_fermi_level_per_eV_per_atom": 0.29, "unenhanced_sommerfeld_coefficient_mJ_per_K2_per_mol_of_atoms": 0.69, "density_g_per_cm3": 4.71, "volume_Å3_per_atom": 23.61, "magnetic_order": "none", "dimensions_of_bonding": 3, "is_polar": false, "nearest_neighbours_Å": {"Y–O": 2.28, "Y–Ga": 3.01, "Y–Al": 3.09}, "neighbours": {"Y1": "1 O at 2.91 Å, 3 Ga (1 at 3.01 and 2 at 3.30 Å), 2 Al at 3.28 Å and 4 Y at 3.63 Å", "Y2": "1 O at 2.60 Å, 3 Al (1 at 3.09 and 2 at 3.26 Å), 2 Ga at 3.27 Å and 4 Y at 3.52 Å", "Y3": "2 O at 2.28 Å (180° apart), 2 Ga at 3.12 Å, 2 Al at 3.16 Å and 8 Y (4 at 3.22, 2 at 3.52 and 2 at 3.63 Å)", "Ga": "9 Y at 3.01 to 3.30 Å", "Al": "9 Y at 3.09 to 3.28 Å", "O": "6 Y (4 at 2.28, 1 at 2.60 and 1 at 2.91 Å) [OY₆ octahedron, uneven bonds]"}, "lowest_mixture_of_other_formulas": [{"formula": "Y12GaAl7", "space_group": "I4/mcm", "share_of_atoms": 0.408, "formation_energy_eV_per_atom": -0.438, "structure_is_by_analogy": true}, {"formula": "Y3Ga2", "space_group": "I4/mcm", "share_of_atoms": 0.306, "formation_energy_eV_per_atom": -0.653, "structure_is_from": "the Materials Project"}, {"formula": "Y2O3", "space_group": "Ia-3", "share_of_atoms": 0.238, "formation_energy_eV_per_atom": -3.871, "structure_is_from": "the Materials Project"}, {"formula": "Y", "share_of_atoms": 0.048}], "energy_above_that_mixture_meV_per_atom": 79}, "notes_on_the_results": {"notes": ["The formation energy is relative to hcp Y (ferromagnetic in r²SCAN, unlike the real metal; the moments lower that metal by about 40 meV per Y atom), α-Ga, fcc Al and O₂ molecules.", "No lower state came from starting with parallel or opposed spins.", "It has no gap, as the valence and conduction bands overlap, by at least 0.30 eV."]}, "run_times": {"relaxation_and_ground_state": ["The learned potential PET-MAD, first guess at the structure, which DFT may not use (14 atoms): 14 s on 4 vCPUs (Intel Xeon).", "r²SCAN single point, 2 runs (14 atoms): 15 s (120 k-points, light settings) and 21 s (36 k-points, spin-polarised) on 4 vCPUs.", "r²SCAN single point, 9 runs: from 5 s (14 atoms, 288 k-points) to 22 s (28 atoms, 60 k-points, spin-polarised, light settings) on 16 vCPUs, summing to 1.8 min.", "r²SCAN relaxation (14 atoms, 120 k-points, 6 steps): 12 s on 16 vCPUs (AMD EPYC).", "r²SCAN single point with band energies, 4 runs (14 atoms, 144 k-points): from 11 s (bands at 37 k-points) to 32 s (bands at 378 k-points) on 16 vCPUs, summing to 74 s.", "Together these used 54 vCPU-minutes."]}}